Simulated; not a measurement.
{"formula": "Na3VO4·3H2O", "space_group": "R3", "property": "relaxed structure and formation energy", "method": {"name": "r²SCAN", "program": "dft", "known_error": "On oxides and halides in our tests, it missed measured formation enthalpies by 0.07 eV per atom and volumes by 1% on average. Its competing phases and elements may have used one too. Put on one zero, their energies agreed within 0.13 meV per atom in nine of ten, but about one magnetic run in fifty ended in another state."}, "notes": ["A learned potential took the relaxation's first steps, and DFT finished it. No distortion of lower symmetry was looked for, except any that an order of spins or orbitals brings, so the crystal may be unstable against one.", "The hull is built from a list of measured and predicted phases of these elements, in the same method. Most of those were relaxed by a learned potential and then loosely by DFT, which in a few left the potential's cell as it was.", "In our tests the cohesive energies of 22 transition metals missed by 0.4 eV per atom on average, and a compound carries its elements' errors in proportion.", "The formation energy leaves out zero-point energy, which matters with so much hydrogen.", "A label such as O1 counts that element's sites, in the structure's order.", "The formation energy is relative to bcc Na, bcc V, O₂ molecules and H₂ molecules.", "Our list of phases has no other structure of this formula, so none was compared.", "In a chromate or an alkali metal's vanadate, the gap in r²SCAN can be too wide, as four were by 15 to 23% in our tests."], "structure": {"cell": {"a": 8.438, "c": 7.711}, "sites": [["Na", "9b", 0.0188, 0.2317, 0], ["V", "3a", 0, 0, 0.5888], ["O", "3a", 0, 0, 0.8089], ["O", "9b", 0.0831, 0.2171, 0.5048], ["O", "9b", 0.1243, 0.6891, 0.8624], ["H", "9b", 0.0145, 0.6748, 0.1863], ["H", "9b", 0.0371, 0.8336, 0.3049]], "relaxed_in": "r²SCAN", "before_relaxation": {"source": "a calculated one from the Materials Project", "space_group": "R3", "cell": {"a": 8.562, "c": 7.819}, "sites": [["Na", "9b", 0.0185, 0.2327, 0], ["V", "3a", 0, 0, 0.5873], ["O", "3a", 0, 0, 0.8082], ["O", "9b", 0.0874, 0.2187, 0.5023], ["O", "9b", 0.1241, 0.6907, 0.8628], ["H", "9b", 0.012, 0.6723, 0.1857], ["H", "9b", 0.0357, 0.8316, 0.3051]]}}, "values": {"formation_energy_eV_per_atom": -1.675, "energy_above_hull_meV_per_atom": 0, "cohesive_energy_eV_per_atom": 4.13, "band_gap_eV": 4.43, "gap_is_direct": false, "least_direct_gap_eV": 4.45, "density_g_per_cm3": 2.49, "volume_Å3_per_atom": 9.32, "magnetic_order": "none", "dimensions_of_bonding": 3, "is_polar": true, "nearest_neighbours_Å": {"O–H": 0.99, "V–O": 1.7, "Na–O": 2.29}, "neighbours": {"Na": "6 O at 2.29 to 2.60 Å [NaO₆ octahedron, uneven bonds, angles 78 to 106°]", "V": "4 O (1 at 1.70 and 3 at 1.73 Å) [VO₄ tetrahedron]", "O1": "1 V at 1.70 Å and 3 Na at 2.39 Å", "O2": "1 H at 1.72 Å (bonded to another atom), 1 V at 1.73 Å and 2 Na at 2.29 and 2.60 Å", "O3": "2 H at 0.99 Å (103° apart) and 3 Na (1 at 2.39, 1 at 2.42 and 1 at 2.43 Å)", "H1": "1 O at 0.99 Å, facing 1 O at 1.79 Å (O–H···O 171°)", "H2": "1 O at 0.99 Å, facing 1 O at 1.72 Å (O–H···O 172°)"}, "shortest_distances_of_other_pairs_Å": {"Na–Na": 3.05, "Na–V": 3.53}, "lowest_mixture_of_other_formulas": [{"formula": "NaOH·4H2O", "space_group": "C2", "share_of_atoms": 0.588, "formation_energy_eV_per_atom": -1.146, "structure_is_from": "the Materials Project"}, {"formula": "Na4V2O7", "space_group": "C2/c", "share_of_atoms": 0.255, "formation_energy_eV_per_atom": -2.414, "structure_is_from": "the Materials Project"}, {"formula": "Na3VO4", "space_group": "Pmn2_1", "share_of_atoms": 0.157, "formation_energy_eV_per_atom": -2.343, "structure_is_from": "the Materials Project"}], "energy_above_that_mixture_meV_per_atom": -18}, "notes_on_the_results": {"notes": ["Through its 6 O, Na shares edges with 4 Na, and corners with 2 Na (Na–O–Na 164°) and 3 V. Through its 4 O, V shares corners with 9 Na.", "The relaxed crystal is itself among the listed phases, one from the Materials Project, and the Materials Project or the COD lists a sample in its space group.", "No moments survive from a start with parallel spins.", "The band gap is indirect, from the zone-boundary point k = (0.5, 0.5, 0) to a point near k = (0, 1, 0.42). The least direct gap lies at a point near k = (0, 1, 0.38). Here k is in the reciprocal axes of the conventional cell."]}, "run_times": {"relaxation_and_ground_state": ["r²SCAN single point, 2 runs (17 atoms): 13 s (4×4×4 k-mesh, spin-polarised) and 14 s (275 k-points) on 4 vCPUs.", "r²SCAN relaxation (17 atoms, 4×4×4 k-mesh, 8 steps): 16 s on 4 vCPUs (AMD EPYC).", "r²SCAN single point with band energies (17 atoms, 4×4×4 k-mesh, bands at 81 k-points): 8 s on 16 vCPUs (AMD EPYC).", "r²SCAN single point with band energies (17 atoms, 4×4×4 k-mesh, bands at 33 k-points): 12 s on 4 vCPUs (AMD EPYC).", "Together these used 5.8 vCPU-minutes."]}}